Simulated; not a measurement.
{"formula": "Sc2PdSi", "space_group": "P2_1/m", "property": "relaxed structure and formation energy", "method": {"name": "r²SCAN", "program": "dft", "known_error": "On alloys and other crystals with few anions or none in our tests, it missed measured formation enthalpies by 0.05 eV per atom and volumes by 1.5% on average. Its competing phases and elements may have used any of our builds. Put on one zero, their energies agreed within 0.13 meV per atom in nine of ten, but about one magnetic run in fifty ended in another state."}, "notes": ["A learned potential took the relaxation's first steps, and DFT finished it. No distortion of lower symmetry was looked for, except any that an order of spins or orbitals brings, so the crystal may be unstable against one.", "The hull is built from a list of measured and predicted phases of these elements, in the same method. Most of those were relaxed by a learned potential and then loosely by DFT, which in a few left the potential's cell as it was.", "In our tests the cohesive energies of 22 transition metals missed by 0.4 eV per atom on average, and a compound carries its elements' errors in proportion.", "The states at the Fermi level are averaged over about 0.1 eV.", "A label such as Sc1 counts that element's sites, in the structure's order.", "The formation energy is relative to hcp Sc (ferromagnetic in r²SCAN, unlike the real metal; the moments lower that metal by about 40 meV per Sc atom), fcc Pd (ferromagnetic in r²SCAN, unlike the real metal; the moments lower that metal by about 10 meV per Pd atom) and diamond Si.", "Our list of phases has no other structure of this formula, so none was compared."], "structure": {"cell": {"a": 5.441, "b": 4.136, "c": 7.125, "beta": 110.19}, "sites": [["Sc", "2e", 0.212, 0.25, 0.4365], ["Sc", "2e", 0.217, 0.25, 0.9168], ["Pd", "2e", 0.6389, 0.25, 0.2878], ["Si", "2e", 0.6718, 0.25, 0.792]], "relaxed_in": "r²SCAN", "before_relaxation": {"source": "a calculated one from the Alexandria database", "space_group": "P2_1/m", "cell": {"a": 5.449, "b": 4.158, "c": 7.112, "beta": 110.25}, "sites": [["Sc", "2e", 0.2103, 0.25, 0.4334], ["Sc", "2e", 0.2135, 0.25, 0.9171], ["Pd", "2e", 0.6418, 0.25, 0.2882], ["Si", "2e", 0.6707, 0.25, 0.7928]]}}, "values": {"formation_energy_eV_per_atom": -0.863, "energy_above_hull_meV_per_atom": 39, "cohesive_energy_eV_per_atom": 5.07, "band_gap_eV": 0.0, "states_at_fermi_level_per_eV_per_atom": 0.2, "unenhanced_sommerfeld_coefficient_mJ_per_K2_per_mol_of_atoms": 0.46, "density_g_per_cm3": 4.95, "volume_Å3_per_atom": 18.81, "magnetic_order": "none", "dimensions_of_bonding": 3, "is_polar": false, "nearest_neighbours_Å": {"Pd–Si": 2.61, "Sc–Pd": 2.77, "Sc–Si": 2.79}, "neighbours": {"Sc1": "4 Pd (2 at 2.77, 1 at 2.87 and 1 at 2.93 Å), 3 Si (2 at 2.83 and 1 at 2.88 Å) and 7 Sc at 3.41 to 3.60 Å", "Sc2": "4 Si (1 at 2.79, 2 at 2.84 and 1 at 2.90 Å), 3 Pd (2 at 2.79 and 1 at 2.84 Å) and 8 Sc at 3.41 to 3.71 Å", "Pd": "2 Si at 2.61 Å and 7 Sc at 2.77 to 2.93 Å", "Si": "2 Pd at 2.61 Å and 7 Sc at 2.79 to 2.90 Å"}, "lowest_mixture_of_other_formulas": [{"formula": "ScPd", "space_group": "Pm-3m", "share_of_atoms": 0.389, "formation_energy_eV_per_atom": -0.908, "structure_is_from": "the Materials Project"}, {"formula": "Sc3PdSi3", "space_group": "Pnma", "share_of_atoms": 0.389, "formation_energy_eV_per_atom": -0.949, "structure_is_by_analogy": true}, {"formula": "Sc5Si3", "space_group": "P6_3/mcm", "share_of_atoms": 0.222, "formation_energy_eV_per_atom": -0.81, "structure_is_from": "the Materials Project"}], "energy_above_that_mixture_meV_per_atom": 39}, "notes_on_the_results": {"notes": ["No lower state came from starting with parallel spins.", "It has no gap, as the valence and conduction bands overlap, by at least 0.33 eV."]}, "run_times": {"relaxation_and_ground_state": ["The learned potential PET-MAD, first guess at the structure, which DFT may not use (8 atoms): 14 s on 4 vCPUs (AMD EPYC).", "r²SCAN single point, 4 runs (8 atoms): from 13 s (200 k-points, light settings) to 25 s (200 k-points, spin-polarised, light settings) on 4 vCPUs (Intel Xeon), summing to 77 s.", "r²SCAN single point (8 atoms, 560 k-points): 14 s on 16 vCPUs (Intel Xeon).", "r²SCAN relaxation (8 atoms, 270 k-points, 5 steps): 14 s on 16 vCPUs (Intel Xeon).", "r²SCAN single point with band energies, 2 runs (8 atoms, 294 k-points): 5 s (bands at 420 k-points) and 20 s (bands at 1,397 k-points) on 16 vCPUs.", "r²SCAN single point with band energies, 2 runs (8 atoms, 294 k-points): 19 s (bands at 25 k-points) and 30 s (bands at 70 k-points) on 4 vCPUs (Intel Xeon).", "Together these used 23 vCPU-minutes."]}}